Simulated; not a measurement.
{"series": "The hop of an interstitial Ge in crystals with a gap, at the charge 0", "what_changes": "the host", "about": "These values are gathered from the members' own records, and the series may have further members that aren't given here. A pair of members is compared in the methods that have both. The methods disagree on it if two put it in opposite orders, each by more than any stated margin, and it's otherwise too close to tell if one is within that margin. Signs are counted likewise. A percentage is null where the mean size is within the margin. Agreement between methods doesn't show that they're right.", "quantities": [{"quantity": "the migration volume, in Å³", "methods_and_checks": ["Plane-wave PAW DFT, from supercells' stresses, with each method on its own lattice. This kind missed its check against measurements. The main methods missed five measured migration volumes, all small, by 93% of their mean size on average. Only one was in a host with a gap, germanium, where r²SCAN has the right sign but over twice the size. No saddle's anisotropy was checked. A migration volume can depend on the supercell's size, mostly in oxides and Ge. In r²SCAN a larger supercell changed 13 of 77 migration volumes by over 10% and 0.5 Å³, with a median of 19% among those. Ten of them were among the 32 in oxides, and two among the five in Ge."], "members": [{"member": "3C-SiC", "note": "In its lowest form the added Ge has taken a site of C, and the atom between the sites is the C that it ousted.", "r²SCAN": -4.8, "DD-r²SCAN": -4.8}, {"member": "4H-SiC", "note": "The atom that moves most is Si. In its lowest form the added Ge has taken a site of C, and the lattice nearby has made room for the C that it ousted.", "r²SCAN": -3.8, "HSE06": -3.8, "PBEsol": -3.8}, {"member": "bixbyite Sc2O3"}, {"member": "bixbyite Y2O3", "note": "The atom that moves most is O."}, {"member": "diamond", "note": "The atom that moves most is C. By the search, a change of spin on the way could lower the barrier. In its lowest form the added Ge has taken a site of C, and the lattice nearby has made room for the C that it ousted."}, {"member": "fluorite-type CaF2", "note": "The atom that moves most is F.", "HSE06": 0.0}, {"member": "monoclinic ZrO2"}, {"member": "polar Hf0.5Zr0.5O2 with its cations ordered"}, {"member": "rhombohedral LaAlO3"}, {"member": "rock-salt MgO"}, {"member": "silicon", "note": "The atom that moves most is Si.", "r²SCAN": 2.0, "HSE06": 1.8}, {"member": "wurtzite AlN", "r²SCAN": -0.3, "HSE06": -0.3, "PBEsol": 0.1}, {"member": "wurtzite BeO", "note": "The atom that moves most is O."}, {"member": "zinc-blende AlAs", "HSE06": 1.9}, {"member": "zinc-blende BAs", "r²SCAN": -3.2, "PBEsol": -2.8}, {"member": "zinc-blende BN", "note": "The atom that moves most is B. In its lowest form the added Ge has taken a site of B, and the lattice nearby has made room for the B that it ousted.", "r²SCAN": -0.3, "HSE06": -0.4}, {"member": "zinc-blende GaAs", "note": "The atom that moves most is As. In its lowest form the added Ge has taken a site of As, and the lattice nearby has made room for the As that it ousted.", "r²SCAN": -3.7, "HSE06": -3.9, "PBEsol": -1.9}, {"member": "zinc-blende GaP", "note": "The atom that moves most is Ga. In its lowest form the added Ge has taken a site of P, and the lattice nearby has made room for the P that it ousted.", "r²SCAN": 0.4, "HSE06": 0.3, "DD-r²SCAN": 0.4}, {"member": "zinc-blende ZnS", "r²SCAN": -4.2, "DD-r²SCAN": -4.4}, {"member": "zinc-blende ZnSe", "r²SCAN": -1.8}, {"member": "zircon-type ZrSiO4"}, {"member": "α-Al2O3"}, {"member": "β-Si3N4", "r²SCAN": -0.3, "HSE06": -0.3, "PBEsol": -0.4}, {"member": "θ-Al2O3"}]}]}